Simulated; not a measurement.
{"formula": "ZrNbAl2", "space_group": "Pnma", "property": "Bader charges", "method": {"name": "r²SCAN, with Bader's analysis of the density", "program": "our DFT code", "known_error": "In our tests on over 100 crystals, our DFT code's and VASP's mean charges of an element differed by 0.01 e in the median, and by about 0.3 e at most, in perchlorates, where our DFT code's match a calculation with all the electrons."}, "notes": ["Sites are numbered by element in the order of the structure's list, and are given only where an element's atoms differ by 0.05 e or more.", "A Bader charge is not an oxidation state: in a salt it's usually smaller, and in an alloy it also counts how the atoms share the space.", "Our own script averages the atoms' charges, and gives any maximum of the density on a bond between two like atoms of a non-metal or metalloid to those atoms.", "Electrons between the atoms, as in an electride, count as an atom's unless the density has a maximum there."], "structure": {"cell": {"a": 7.364, "b": 3.737, "c": 10.698}, "sites": [["Zr", "4c", 0.2245, 0.25, 0.1998], ["Nb", "4c", 0.4514, 0.25, 0.9085], ["Al", "4c", 0.0717, 0.25, 0.8384], ["Al", "4c", 0.3027, 0.25, 0.4862]], "relaxed_in": "r²SCAN", "starting_structure": "a calculated one from the Alexandria database"}, "values": {"mean_charges_e": {"Zr": 1.19, "Nb": -0.06, "Al": -0.57}, "charges_of_unlike_sites_e": {"Al1": -0.87, "Al2": -0.26}, "mean_basin_volumes_Å3": {"Zr": 16.4, "Nb": 20.2, "Al": 18.5}}, "ground_state": {"method": "r²SCAN", "program": "our DFT code", "energy_above_hull_meV_per_atom": 111, "magnetic_order": "none"}, "run_times": {"this_property": ["Our DFT code, r²SCAN single point with Bader charges (16 atoms, 300 k-points): 17 s on 16 vCPUs (AMD EPYC)."]}}